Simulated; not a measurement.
{"title": "C(CH₃)₃* → H* + CH₂C(CH₃)₂(g), at the two atoms of one dimer (Ga–C(CH₃)₃ and bare As) on GaAs(001)-c(4×4)α", "sort": "β-hydride elimination", "process": "epitaxy on GaAs from the vapour, or its doping, pretreatment or contamination", "equation": "C(CH₃)₃* → H* + CH₂C(CH₃)₂(g)", "surface": "GaAs(001)-c(4×4)α: blocks of three Ga–As dimers on a whole layer of As. It is clean but for the reacting site. The site is the two atoms of one dimer (Ga and As), of which the first bears C(CH₃)₃ and the second nothing. That dimer is the middle one of its block. In the equation, * marks a group on the surface.", "series": [{"series": "β-hydride elimination, as the reaction changes (crystal: GaAs; face: (001)-c(4×4)α; cover of the other sites: none; site: the two atoms of one dimer; other atom's group: nothing)", "what_changes": "the reaction", "here": "C(CH₃)₃* → H* + CH₂C(CH₃)₂(g), at the two atoms of one dimer (Ga–C(CH₃)₃ and bare As)"}, {"series": "β-hydride elimination, as the face changes (reaction: C(CH₃)₃* → H* + CH₂C(CH₃)₂(g); crystal: GaAs; cover of the other sites: none; other atom's group: nothing)", "what_changes": "the face", "here": "(001)-c(4×4)α, at the two atoms of one dimer (Ga–C(CH₃)₃ and bare As)"}], "method": {"slab": "The slab has 8 atomic layers, and was built at the bulk's r²SCAN+rVV10 lattice constants. Its lowest two layers are held, as is the underside's ending of H on three dangling bonds in four. The top's reconstruction and cover were chosen, and weren't tested against others. For this record DFT relaxed all but the 28 held atoms of the slab's 87 (Ga₂₇As₃₅C₄H₂₁), in a periodic cell of 11.30 by 11.30 Å at 90° (1.28 nm²) that is 27.5 Å high.", "dft": "Plane-wave PAW DFT in our DFT code, with a cutoff of 510 eV (around which the plane waves fade out), a 2×2 mesh of k-points shifted from Γ by 0.5 and 0.5 of a step, Gaussian smearing of 0.02 eV and a dipole correction. Each gas is one molecule in a box, at the same cutoff. Structures were converged on r²SCAN+rVV10's own forces, to 0.03 eV/Å unless a doubt says otherwise, by our optimiser, in which a learned potential only chooses the next point. Each energy is then a single point with a search for lower electronic states, magnetic ones included. The values in HSE06-D3(BJ), rev-vdW-DF2 and RPBE are such single points on r²SCAN+rVV10's structures, and not those methods' own minima or saddles. RPBE has no dispersion term, so can put a state that dispersion binds, as it does a large adsorbed molecule, far too high.", "search": "Paths were searched with the potential PET-MAD (PET-MAD-S 1.6, learned from r²SCAN without spin), with D3(BJ) added. From 12 choices of reacting atoms it relaxed 97 poses with the bonds half made, tried to climb from 12 of them to saddles, and drove the bonds from 10 other starts, and found 8 paths, repeats included. The choices were of these sorts: the group's β H atom goes to the Ga atom that bore the alkyl; the group's β H atom goes to a surface As atom that is bonded to its site; the group's β H atom goes to a surface Ga atom that is two bonds from its site. 2 of the lowest paths were then tried in DFT. The record gives one that runs downhill from the gas if there is one, and otherwise the lowest, preferring those without side reactions. Each saddle has a negative curvature in DFT, and was followed down on both sides. A lower path, or another reaction altogether, may exist.", "zero_point_terms": "They are harmonic, from the vibrations of 20 atoms at and around the reacting bonds, with all the others held. Each is for r²SCAN+rVV10's own states, and needn't suit a method whose value is between others."}, "known_errors": ["Too few measurements were found to check this sort of step. Against 2 barriers to ethylene's leaving from ethyl groups on Si(001), with and without Ge, with zero-point terms added and the lowest of our mechanisms for each, r²SCAN+rVV10 was off by 0.06 eV on average (3% of their mean size), and too high in 1. On the same structures the error was 0.17 eV (9%) in HSE06-D3(BJ), 0.16 eV (8%) in rev-vdW-DF2, 0.59 eV (31%) in RPBE. Both references rest on desorption peaks with an assumed prefactor, and are uncertain by about 15%.", "In 94 random steps of this kind, a second search with two to four times the tries found a path more than 0.1 eV lower, or one with no barrier, in 6, where barriers averaged 1.0 eV. Six slower ones hadn't ended, and neither search can find a mechanism that wasn't among its routes.", "On our structures, mostly of non-metals, VASP's single points repeated 133 of r²SCAN+rVV10's barriers to 0.008 eV on average (1% of their mean size), and 159 reaction energies to 0.012 eV (1%). A finer k-mesh moved such values by under 0.01 eV on average (under 1%), and by 0.17 eV at most.", "Energies are electronic ones, extrapolated to no smearing, with no zero-point, thermal or entropy terms and no spin–orbit coupling. They hold for this slab and coverage, and the slab's size wasn't varied for this case."], "doubts": ["Some of these results are doubtful; see the notes after them."], "reacting_bonds": {"site_and_mechanism": "the group's β H atom goes to a surface Ga atom that is two bonds from its site", "bonds_to_form": ["H78–Ga5"], "bonds_to_break": ["C76–H78"], "bonds_free_to_break_or_stay": ["Ga4–C76", "Ga4–C75"]}, "outcome": "One saddle was found on the path.", "values": [{"quantity": "barrier", "definition": "The energy of the saddle less that of the surface before the step.", "eV": {"r²SCAN+rVV10": 1.79, "HSE06-D3(BJ)": 1.86, "rev-vdW-DF2": 1.72, "RPBE": 1.81}, "agreement": "The slab's 3 methods with dispersion span 0.14 eV, or 8% of r²SCAN+rVV10's value.", "zero_point_term_to_add_eV": {"r²SCAN+rVV10": -0.16}}, {"quantity": "reverse barrier", "definition": "The energy of the saddle less that of the path's end.", "eV": {"r²SCAN+rVV10": 1.16, "HSE06-D3(BJ)": 1.27, "rev-vdW-DF2": 0.98, "RPBE": 1.01}, "agreement": "The slab's 3 methods with dispersion span 0.29 eV, or 25% of r²SCAN+rVV10's value.", "zero_point_term_to_add_eV": {"r²SCAN+rVV10": -0.04}}, {"quantity": "reaction energy", "definition": "The energy of the products apart less that of the surface before the step. It's negative where the step releases energy. The surface after was relaxed from this path's end, and may not be in its lowest form.", "eV": {"r²SCAN+rVV10": 1.7, "HSE06-D3(BJ)": 1.72, "rev-vdW-DF2": 1.61, "RPBE": 0.86}, "agreement": "The slab's 3 methods with dispersion agree on the sign, and span 0.11 eV, or 6% of r²SCAN+rVV10's value. RPBE, without dispersion, has the same sign as r²SCAN+rVV10.", "zero_point_term_to_add_eV": {"r²SCAN+rVV10": -0.17}}, {"quantity": "reaction energy to the lowest product found", "definition": "The same equation's energy, to the lowest product of a separate search over sites and conformers, which a learned potential proposed and DFT relaxed. No path to that product was calculated. This case's series take this value. Its route or site, before it relaxed: the group's β H atom goes to the Ga atom that bore the alkyl. In it Ga4 is bonded to H78, As10, As11 and As6; H78 is bonded to Ga4.", "eV": {"r²SCAN+rVV10": 1.43, "HSE06-D3(BJ)": 1.55, "rev-vdW-DF2": 1.31, "RPBE": 0.62}, "agreement": "The slab's 3 methods with dispersion agree on the sign, and span 0.24 eV, or 17% of r²SCAN+rVV10's value. RPBE, without dispersion, has the same sign as r²SCAN+rVV10."}, {"quantity": "reaction energy before anything leaves", "definition": "The energy of the path's end less that of the surface before the step.", "eV": {"r²SCAN+rVV10": 0.63, "HSE06-D3(BJ)": 0.59, "rev-vdW-DF2": 0.74, "RPBE": 0.8}, "agreement": "The slab's 3 methods with dispersion agree on the sign, and span 0.15 eV, or 24% of r²SCAN+rVV10's value. RPBE, without dispersion, has the same sign as r²SCAN+rVV10.", "zero_point_term_to_add_eV": {"r²SCAN+rVV10": -0.12}}, {"quantity": "desorption energy of what leaves", "definition": "The energy of the products apart less that of the path's end. It includes the surface's relaxation afterwards, and no barrier to it was searched for.", "eV": {"r²SCAN+rVV10": 1.07, "HSE06-D3(BJ)": 1.12, "rev-vdW-DF2": 0.87, "RPBE": 0.06}, "agreement": "The slab's 3 methods with dispersion agree on the sign, and span 0.25 eV, or 23% of r²SCAN+rVV10's value. RPBE, without dispersion, has the same sign as r²SCAN+rVV10.", "zero_point_term_to_add_eV": {"r²SCAN+rVV10": -0.05}}], "rate_constants": {"about": "log₁₀ of rates in s⁻¹ over one saddle at one site, by harmonic transition-state theory. Each takes its method's energies, and r²SCAN+rVV10's quantum vibrations of the atoms that the zero-point terms cover, with those under 50 cm⁻¹ raised to that. The spread is that of the methods with dispersion. It isn't the whole error, since tunnelling, other paths, anharmonic motion and the other atoms' entropy are left out. None is given where a barrier is too low for the theory, or from a molecule that the method binds by under 3kT. They haven't been checked against measurements, and aren't rates of growth or etching.", "tables": [{"of": "From the surface before the step over the saddle.", "rates": [{"celsius": 400, "log10_per_second": {"r²SCAN+rVV10": 0.6, "HSE06-D3(BJ)": 0.0, "rev-vdW-DF2": 1.1, "RPBE": 0.4}, "spread_in_decades": 1.1}, {"celsius": 550, "log10_per_second": {"r²SCAN+rVV10": 2.9, "HSE06-D3(BJ)": 2.4, "rev-vdW-DF2": 3.3, "RPBE": 2.7}, "spread_in_decades": 0.9}, {"celsius": 700, "log10_per_second": {"r²SCAN+rVV10": 4.5, "HSE06-D3(BJ)": 4.1, "rev-vdW-DF2": 4.9, "RPBE": 4.4}, "spread_in_decades": 0.8}]}, {"of": "Backwards from the path's end over the saddle. The molecule can desorb instead, so this doesn't rank gases by how readily they react.", "rates": [{"celsius": 400, "log10_per_second": {"r²SCAN+rVV10": 4.0, "HSE06-D3(BJ)": 3.2, "rev-vdW-DF2": 5.3, "RPBE": null}, "spread_in_decades": 2.1}, {"celsius": 550, "log10_per_second": {"r²SCAN+rVV10": 5.5, "HSE06-D3(BJ)": 4.9, "rev-vdW-DF2": 6.6, "RPBE": null}, "spread_in_decades": 1.7}, {"celsius": 700, "log10_per_second": {"r²SCAN+rVV10": 6.6, "HSE06-D3(BJ)": 6.1, "rev-vdW-DF2": 7.5, "RPBE": null}, "spread_in_decades": 1.4}]}]}, "notes": ["In HSE06-D3(BJ) the atoms' moments differ much from r²SCAN+rVV10's in the surface before the step."], "states": {"about": "All of these are r²SCAN+rVV10's, unless a key names another method. An atom's number is its place in the cell, and a bonded neighbour is any atom within about 1.3 times the sum of the covalent radii, which at a saddle can be a mere contact. Energies count from the surface before the step, with any arriving gas far away. An imaginary wavenumber is from DFT's curvature along a direction that the optimiser's model gave, so its size is a lower limit. Stiff vibrations are the harmonic ones above 1300 cm⁻¹, of the atoms around the reacting bonds alone. Bader's charges are left out where their basins were doubtful, and on a slab with covalent bonds between like atoms, where their signs can mislead. Löwdin's are on another scale, and are too positive by the electrons that their orbitals miss, as their mean shows. Atoms' moments are Hirshfeld's. A slab's gap and edges are those of the whole thin slab at its k-points, surface states and underside included, so they aren't the material's own. Those points omit Γ, so they can overstate even the slab's gap, and serve only to compare states. Where a molecule has no bound empty level, its LUMO is a state of its box. The dipole is the whole cell's, and is positive where its positive end is on top.", "in_order": [{"state": "the surface before the step", "is": "a minimum", "energy_eV": 0.0, "lengths_Å": {"H78–Ga5": 4.59, "C76–H78": 1.09, "Ga4–C76": 2.88, "Ga4–C75": 2.0}, "bonded_neighbours_Å": {"Ga4": "C75 2.00, As10 2.49, As11 2.49, As6 2.56", "Ga5": "As13 2.39, As11 2.40, As1 2.51", "C75": "C76 1.52, C84 1.52, C80 1.53, Ga4 2.00", "C76": "H79 1.09, H78 1.09, H77 1.10, C75 1.52", "H78": "C76 1.09"}, "loewdin_charges_e": {"Ga4": 0.24, "Ga5": 0.21, "C75": -0.1, "C76": -0.44, "H78": 0.18, "mean of all atoms": 0.03}, "gap_eV": {"r²SCAN+rVV10": 0.0, "HSE06-D3(BJ)": 0.06}, "dipole_e_Å": -0.35}, {"state": "the path's start", "is": "a minimum", "energy_eV": 0.0, "lengths_Å": {"H78–Ga5": 3.4, "C76–H78": 1.09, "Ga4–C76": 2.87, "Ga4–C75": 2.0}}, {"state": "the saddle", "is": "a saddle", "energy_eV": 1.79, "lengths_Å": {"H78–Ga5": 1.64, "C76–H78": 1.83, "Ga4–C76": 3.04, "Ga4–C75": 2.31}, "angles_deg": {"C76–H78–Ga5": 157}, "imaginary_wavenumber_per_cm": 581, "bonded_neighbours_Å": {"Ga4": "C75 2.31, As11 2.42, As10 2.50, As6 2.55", "Ga5": "H78 1.64, As11 2.44, As13 2.49, As1 2.54", "C75": "C76 1.39, C80 1.52, C84 1.53, Ga4 2.31", "C76": "H79 1.08, H77 1.08, C75 1.39", "H78": "Ga5 1.64"}, "loewdin_charges_e": {"Ga4": 0.23, "Ga5": 0.12, "C75": -0.03, "C76": -0.21, "H78": -0.07, "mean of all atoms": 0.03}, "moments_muB": {"cell": 1.0, "As13": 0.31}, "gap_eV": {"r²SCAN+rVV10": 0.14, "HSE06-D3(BJ)": 0.3}, "dipole_e_Å": 0.08}, {"state": "the path's end", "is": "a minimum", "energy_eV": 0.63, "lengths_Å": {"H78–Ga5": 1.56, "C76–H78": 3.74, "Ga4–C76": 2.32, "Ga4–C75": 2.8}, "bonded_neighbours_Å": {"Ga4": "C76 2.32, As11 2.44, As10 2.45, As6 2.53", "Ga5": "H78 1.56, As13 2.48, As11 2.49, As1 2.55", "C75": "C76 1.36, C80 1.48, C84 1.49", "C76": "H77 1.08, H79 1.09, C75 1.36, Ga4 2.32", "H78": "Ga5 1.56"}, "loewdin_charges_e": {"Ga4": 0.23, "Ga5": 0.1, "C75": 0.21, "C76": -0.38, "H78": -0.1, "mean of all atoms": 0.03}, "moments_muB": {"cell": 1.0, "As13": 0.48}, "gap_eV": {"r²SCAN+rVV10": 0.24, "HSE06-D3(BJ)": 0.55}, "dipole_e_Å": 0.15}, {"state": "the surface after the step", "is": "a minimum", "lengths_Å": {"H78–Ga5": 1.55}, "stiff_vibrations_per_cm": [1946], "bonded_neighbours_Å": {"Ga4": "As11 2.40, As10 2.41, As6 2.49", "Ga5": "H78 1.55, As13 2.49, As11 2.51, As1 2.54", "H78": "Ga5 1.55"}, "loewdin_charges_e": {"Ga4": 0.25, "Ga5": 0.14, "H78": -0.08, "mean of all atoms": 0.03}, "moments_muB": {"cell": 1.0, "As13": 0.51}, "gap_eV": {"r²SCAN+rVV10": 0.28, "HSE06-D3(BJ)": 0.62}, "band_edges_from_the_vacuum_eV": {"r²SCAN+rVV10": {"highest_filled": -5.19, "lowest_empty": -4.91}, "HSE06-D3(BJ)": {"highest_filled": -5.36, "lowest_empty": -4.75}}, "dipole_e_Å": -0.35}, {"state": "the leaving gas", "is": "a molecule of C₄H₈", "bonded_neighbours_Å": {"C75": "C76 1.33, C80 1.50, C84 1.50", "C76": "H77 1.08, H79 1.08, C75 1.33"}, "loewdin_charges_e": {"C75": 0.1, "C76": -0.36, "mean of all atoms": 0.04}, "homo_lumo_gap_eV": {"r²SCAN+rVV10": 5.79, "HSE06-D3(BJ)": 6.16}}]}, "structures": {"about": "Positions in Å of the reacting groups and the atoms that hold them, with the vacuum along +z. The slab is periodic in its plane, so two bonded atoms may be printed a cell apart. The minima and saddles are r²SCAN+rVV10's.", "the path's start": "As1 5.39 10.86 16.77; Ga4 6.38 6.37 16.78; Ga5 3.57 9.27 16.12; As6 8.18 8.18 16.78; As10 7.10 4.38 15.44; As11 4.38 7.09 15.45; As13 1.38 10.15 15.66; C75 5.88 5.84 18.65; C76 5.31 7.07 19.36; H77 6.03 7.90 19.40; H78 4.40 7.44 18.87; H79 5.04 6.82 20.39; C80 4.83 4.74 18.59; H81 4.53 4.44 19.60; H82 3.93 5.05 18.06; H83 5.22 3.84 18.09; C84 7.14 5.35 19.36; H85 6.90 5.05 20.39; H86 7.57 4.48 18.86; H87 7.91 6.13 19.41", "the saddle": "As1 5.45 10.92 16.78; Ga4 6.24 6.46 16.51; Ga5 3.68 9.11 16.62; As6 8.11 8.18 16.79; As10 7.10 4.35 15.48; As11 4.30 7.18 15.26; As13 1.55 10.00 15.69; C75 5.49 5.93 18.63; C76 4.68 6.97 19.07; H77 5.10 7.79 19.64; H78 3.97 8.28 18.00; H79 3.61 6.82 19.17; C80 4.79 4.60 18.34; H81 4.48 4.15 19.29; H82 3.90 4.72 17.72; H83 5.45 3.89 17.85; C84 6.88 5.81 19.25; H85 6.78 5.27 20.20; H86 7.57 5.23 18.63; H87 7.32 6.78 19.45", "the path's end": "As1 5.44 10.92 16.82; Ga4 6.38 6.40 16.47; Ga5 3.59 9.17 16.81; As6 8.16 8.17 16.78; As10 7.15 4.32 15.43; As11 4.31 7.20 15.46; As13 1.61 9.96 15.54; C75 5.41 4.93 18.65; C76 5.99 6.16 18.74; H77 7.01 6.26 19.09; H78 3.30 8.72 18.28; H79 5.37 7.05 18.78; C80 3.97 4.76 18.35; H81 3.49 4.18 19.15; H82 3.44 5.71 18.24; H83 3.83 4.17 17.44; C84 6.19 3.68 18.84; H85 5.84 3.19 19.76; H86 6.01 2.97 18.03; H87 7.26 3.87 18.94"}, "notes_on_the_results": {"doubts": ["The program warned of the lowest product in HSE06-D3(BJ) (gap may close)."]}, "run_times": ["relaxations with the learned potential PET-MAD and D3(BJ) (87 atoms): 73 s on 8 vCPUs (AMD EPYC).", "search for the step's paths with the learned potential PET-MAD and D3(BJ) (87 atoms): 1,290 s on 16 vCPUs (Intel Xeon).", "r²SCAN+rVV10 relaxation in our DFT code, with the learned potential PET-MAD choosing the steps, 3 runs (75 to 87 atoms): 392 to 583 s each on 16 vCPUs (AMD EPYC, Intel Xeon).", "r²SCAN+rVV10 single point in our DFT code, with a search for lower electronic states, 6 runs (75 to 87 atoms): 271 to 437 s each on 16 vCPUs (AMD EPYC, AMD EPYC 9755, Intel Xeon, Intel Xeon 6975P-C).", "r²SCAN+rVV10 search for saddles and their ends in our DFT code, with the learned potential PET-MAD choosing the steps (87 atoms): 7,523 s on 16 vCPUs (Intel Xeon).", "search for the lowest product with the learned potential PET-MAD and D3(BJ) (87 atoms): 259 s on 16 vCPUs (AMD EPYC).", "r²SCAN+rVV10 relaxation of a molecule in our DFT code, with the learned potential PET-MAD choosing the steps (12 atoms): 49 s on 8 vCPUs (Intel Xeon).", "r²SCAN+rVV10 single point of a molecule in our DFT code, with a search for lower electronic states (12 atoms): 40 s on 8 vCPUs (AMD EPYC 9755).", "rev-vdW-DF2 single point in our DFT code, with a search for lower electronic states, 2 runs (75 to 87 atoms): 122 to 283 s each on 16 vCPUs (AMD EPYC, AMD EPYC 9755).", "RPBE single point in our DFT code, with a search for lower electronic states, 2 runs (75 to 87 atoms): 102 to 216 s each on 16 vCPUs (AMD EPYC, AMD EPYC 9755).", "HSE06-D3(BJ) single point in our DFT code, with a search for lower electronic states, 2 runs (75 to 87 atoms): 36 to 68 s each on one H100.", "rev-vdW-DF2 single point of a molecule in our DFT code, with a search for lower electronic states (12 atoms): 18 s on 8 vCPUs (AMD EPYC 9755).", "RPBE single point of a molecule in our DFT code, with a search for lower electronic states (12 atoms): 10 s on 8 vCPUs (AMD EPYC 9755).", "HSE06-D3(BJ) single point of a molecule in our DFT code, with a search for lower electronic states (12 atoms): 27 s on 8 vCPUs (AMD EPYC 9755).", "rev-vdW-DF2 single points on 3 structures in our DFT code, with a search for lower electronic states (87 atoms): 393 s on 16 vCPUs (AMD EPYC).", "RPBE single points on 3 structures in our DFT code, with a search for lower electronic states (87 atoms): 890 s on 16 vCPUs (AMD EPYC 9755).", "HSE06-D3(BJ) single points on 3 structures in our DFT code, with a search for lower electronic states (87 atoms): 70 s on one H100.", "r²SCAN+rVV10 force constants by finite differences in our DFT code, 4 runs (75 to 87 atoms): 1,288 to 9,974 s each on 16 vCPUs (AMD EPYC, Intel Xeon).", "r²SCAN+rVV10 force constants by finite differences in our DFT code (12 atoms): 291 s on 8 vCPUs (AMD EPYC 9755)."]}